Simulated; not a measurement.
{"formula": "Pt2AuIn", "space_group": "P4/mmm", "property": "band gap", "method": {"name": "HSE06, without phonons or spin–orbit coupling", "program": "dft", "known_error": "In our tests HSE06 closed several narrow gaps, of up to 0.3 eV, and an optical one of 0.75 eV. A zero can also be false where the real crystal has a lower symmetry."}, "structure": {"cell": {"a": 4.13, "c": 3.929}, "sites": [["Pt", "2e", 0, 0.5, 0.5], ["Au", "1a", 0, 0, 0], ["In", "1c", 0.5, 0.5, 0]], "relaxed_in": "r²SCAN", "starting_structure": "a calculated one from the Alexandria database"}, "values": {"band_gap_eV": 0.0, "band_gap_with_spin_orbit_eV": null}, "ground_state": {"method": "r²SCAN", "program": "dft", "energy_above_hull_meV_per_atom": 11, "band_gap_eV": 0.0, "band_gap_with_spin_orbit_eV": 0.0, "magnetic_order": "none"}, "notes_on_the_results": {"notes": ["HSE06 with spin–orbit coupling wasn't run, since so plain a metal would have no gap with it either."]}, "run_times": {"this_property": ["HSE06 single point with band energies (4 atoms, 250 k-points, bands at 5 k-points): 11 s on 16 vCPUs (AMD EPYC)."]}}